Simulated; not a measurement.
{"formula": "Ba2NiPt", "space_group": "R3m", "property": "magnetocrystalline anisotropy and orbital moments", "method": {"name": "r²SCAN with spin–orbit coupling, in the projected form, by second variation, summed by tetrahedra", "program": "dft", "known_error": "On 20 ferromagnetic metals in our tests, given their measured structures and orders, it had the measured easy direction for 16 and the anisotropy constant within a factor of two for 10, but another order can reverse its sign. r²SCAN has no unique form for spins that can tilt. On 60 random magnets with small cells, in the DFT code but with smearing, older PAW data and coarser k-meshes, the spin–orbit part in its multicollinear form, which we trust less, differed from the projected form's by a median of 21%, and had the other sign for 6. In the projected form, second variation came within 10% of self-consistent runs for 56 of the 58 of those that had both."}, "notes": ["The anisotropy is for 0 K, and includes the dipolar energy. We haven't tested the orbital moments against measurements.", "An element's sites are numbered as they come in the structure."], "caution": "Some of these results are doubtful; see the notes after them.", "values": {"anisotropy_constant_MJ_per_m3": -0.056, "anisotropy_energy_meV_per_magnetic_atom": -0.048, "easy_plane_at_right_angles_to": "c", "direction_is_clear_of_the_k_point_error": false, "orbital_moments_μB": {"spins along c": {"Ba1": -0.004, "Ba2": -0.004, "Ni": 0.074, "Pt": 0.035}, "spins along a": {"Ba1": 0.001, "Ba2": 0.001, "Ni": 0.013, "Pt": 0.018}}}, "structure": {"cell": {"a": 4.339, "c": 25.281}, "sites": [["Ba", "3a", 0, 0, 0], ["Ba", "3a", 0, 0, 0.1633], ["Ni", "3a", 0, 0, 0.4148], ["Pt", "3a", 0, 0, 0.7485]], "relaxed_in": "r²SCAN+rVV10", "starting_structure": "a calculated one from the Alexandria database"}, "ground_state": {"method": "r²SCAN+rVV10", "program": "dft", "energy_above_hull_meV_per_atom": 88, "magnetic_order": "ferromagnetic", "kind_of_order_is_decided_in_this_method": false}, "notes_on_the_results": {"notes": ["Spin–orbit coupling is added to the collinear state by second variation. In r²SCAN the spin moments within atomic spheres are Ni 0.42, Pt 0.10 μB.", "The spins come out lying in the plane at right angles to c. Along c they cost 0.048 meV per magnetic atom more, so K = −0.056 MJ/m³, to within about 0.141 from the k-points and how they are summed. K is too near its error, so which direction is easier isn't settled.", "In meV per magnetic atom, the energy along a less that along c is made of −0.287 from spin–orbit coupling in second variation with smearing, +0.241 from removing the smearing and −0.002 from the dipolar fields between the atoms (without a sample's shape). Half the change in each element's spin–orbit energy is Ba −0.128, Ni +1.494, Pt −1.306. That splits what two elements cause together equally between them, and would add up to the first part if second order were exact. Here the shares add up to +0.060, which is far from it, so they are at best a rough guide to which element causes the anisotropy.", "Orbital moments are means over a site's atoms, projected on orthogonalised (Löwdin) atomic orbitals, in second variation, and positive where parallel to the atom's spin.", "The elements' parts nearly cancel, so second variation may be far off a self-consistent result.", "The dipolar part is summed over the spin density of the run without spin–orbit coupling. It leaves out each atom's field on itself, taking an atom to be all the points that lie nearest to it.", "In its projected form, r²SCAN sees the spin density only along the direction that is being tested, so a tilt of the spins away from that direction has no exchange field.", "By the DFT code's own check, second variation's spin–orbit part may be off even in sign, through terms of higher order in the coupling or too coarse a k-mesh.", "The finest k-mesh has 10,584 points. The directions' energies are summed on it by tetrahedra, which have no smearing but converge more slowly with the k-mesh. The density, the spin and orbital moments and the elements' shares have a Gaussian smearing of 0.1 eV. The PAW data and the cutoff, of 627 eV, are the defaults of the DFT code.", "The remaining notes are on the crystal's structure and ground state.", "The magnetic order is undecided, since the lowest states are too close to rank with confidence. DFT often gives a metal weak moments that the real one lacks, so this one's may not be real."]}, "run_times": {"this_property": ["r²SCAN single point (4 atoms, 392 k-points, spin-polarised): 30 s on 4 vCPUs (Intel Xeon).", "NumPy and SciPy, dipolar sum over the spin density: 2 s on 4 vCPUs (Intel Xeon).", "r²SCAN single point with force-theorem magnetic anisotropy, continued from the converged state, 3 runs (4 atoms, 392 k-points, spin-polarised): from 47 s to 6.2 min (10,584-point k-mesh for the non-self-consistent bands) on 4 vCPUs (Intel Xeon), summing to 9.9 min.", "Together these used 42 vCPU-minutes."]}}